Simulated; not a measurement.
{"formula": "SrOsO3", "space_group": "Pnma", "property": "magnetic moments under pressure", "method": {"name": "r²SCAN, from cells of slightly less and more volume with the shape and atoms relaxed, at 0 K", "program": "dft", "known_error": "In our tests of r²SCAN on three strongly magnetic metals, the net moment's fall with pressure was within 12% of the measured one in two of them, but three times too small in YFe₂, and in 29 crystals whose d ln m/d ln V was 1 or more, another meta-GGA found no magnetic order in half, and typically differed by a factor of two in the rest."}, "notes": ["The values leave out spin–orbit coupling.", "The remaining notes are on the crystal's structure and ground state.", "A real form can lie above another if it is made at high pressure or temperature. DFT can also misrank two forms, as r²SCAN puts rutile above anatase, and hcp Co above bcc.", "Without a U, r²SCAN can turn an insulating oxide or halide with moments into a metal.", "The magnetic orders were compared without spin–orbit coupling, which is strong on Os, and can change which is lowest.", "r²SCAN can give a metal moments that are too large, or that the real one lacks, and can choose the wrong order."], "caution": "The crystal's structure or ground state is in some doubt; see the notes after the results.", "values": {"log_moment_slope_with_log_volume": 0.14, "hydrostatic_bulk_modulus_GPa": 200}, "structure": {"cell": {"a": 5.563, "b": 7.905, "c": 5.608}, "sites": [["Sr", "4c", 0.0263, 0.25, 0.4964], ["Os", "4a", 0, 0, 0], ["O", "4c", 0.4957, 0.25, 0.5606], ["O", "8d", 0.2176, 0.5312, 0.7179]], "relaxed_in": "r²SCAN", "starting_structure": "a calculated one from the Materials Project"}, "ground_state": {"method": "r²SCAN", "program": "dft", "energy_above_hull_meV_per_atom": 70, "magnetic_order": "ferromagnetic"}, "notes_on_the_results": {"notes": ["With 2% less and more volume (steps of 0.02 in ln V), and the shape and atoms relaxed, in the same magnetic order, the pressure changes by +4.17 and −3.82 GPa, which is a bulk modulus of 200 GPa. Each 1% of volume changes a by 0.40%, b by 0.33% and c by 0.27%.", "The integral of the spin density's size, which is 0.41 μB per atom, changes by −0.36% when squeezed and by +0.18% when stretched, so d ln m/d ln V is 0.14. The net moment changes by −0.005 and +0.002 μB per formula unit.", "The remaining notes are on the crystal's structure and ground state.", "Another structure of this formula, one from Alexandria in space group C2/m, lies 68 meV per atom below the crystal.", "Spin–orbit coupling takes the ground state's density of states at the Fermi level from 0.22 to 0.30 per eV per atom.", "By the formula's charges, its Os has four 5d electrons, and in an octahedron spin–orbit coupling usually leaves such an ion with no moment (J = 0). So the real crystal may well have no moments on Os, and no order of them. In our tests K₂OsBr₆ and Ba₂YIrO₆ kept their moments even with the coupling, though both are really non-magnetic (Warzanowski et al., doi:10.1103/PhysRevB.108.125120, 2023; and Hammerath et al., arXiv:1707.06027, 2017)."]}, "run_times": {"this_property": ["r²SCAN relaxation in a fixed cell, 6 runs (20 atoms, 350 k-points, spin-polarised): from 27 s (2 steps) to 55 s (4 steps) on 16 vCPUs, summing to 4.0 min."]}}